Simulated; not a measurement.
{"formula": "Ba(BrO3)2·H2O", "space_group": "C2/c", "property": "Seebeck coefficient against doping and temperature", "of": {"carriers": "electrons"}, "method": {"name": "Boltzmann equation at a constant relaxation time, on r²SCAN's bands with spin–orbit coupling", "program": "The DFT code and BoltzTraP2 26.3.1", "known_error": "In our only tests with gaps over 1 eV in r²SCAN, on three oxides and TiCoSb, whose gaps reach 2.2 eV, it fell short of all 14 measured coefficients, typically by a third."}, "notes": ["BoltzTraP2 interpolated the bands from 195 k-points that symmetry leaves distinct, and misses further points near the edges by about 1 meV.", "Each mass is that of one parabolic band with as many electrons and the same conductivity or Seebeck coefficient.", "While one sign of carrier conducts, the coefficient depends on how the relaxation time changes with energy, and not on its length. The second set of values has scattering in proportion to the density of states, which in doped crystals missed measurements by more, nearly always falling short, and sometimes had the wrong sign.", "The highest power factor is sought among the dopings of 10¹⁷ to 10²¹ per cm³ that give the coefficient the carriers' own sign, and leave the Fermi level within 0.5 eV of the gap.", "Doping only moves the Fermi level in the static crystal's bands, which is crude at 10²¹ per cm³. Phonon drag and polarons are left out, and whether the crystal can be so doped or so heated isn't calculated.", "The remaining notes are on the crystal's structure and ground state.", "The gap in r²SCAN is typically 20 to 30% too narrow, by our tests."], "caution": "Some of these results are doubtful; see the notes after them.", "structure": {"cell": {"a": 12.872, "b": 7.937, "c": 9.061, "beta": 131.64}, "sites": [["Ba", "4e", 0, 0.1404, 0.25], ["H", "8f", 0.0373, 0.2703, 0.8631], ["Br", "8f", 0.1909, 0.4716, 0.6916], ["O", "4e", 0, 0.8003, 0.25], ["O", "8f", 0.1011, 0.3485, 0.105], ["O", "8f", 0.1459, 0.0313, 0.6319], ["O", "8f", 0.189, 0.408, 0.5148]], "relaxed_in": "r²SCAN", "starting_structure": "a measured one from the Crystallography Open Database"}, "values": {"net_doping_per_cm3": [1e+18, 1e+19, 1e+20, 1e+21], "seebeck_coefficient_microvolt_per_K": {"300 K": [-640, -442, -248, -79], "600 K": [-714, -516, -318, -128], "900 K": [-750, -552, -354, -159]}, "seebeck_coefficient_with_scattering_by_density_of_states_microvolt_per_K": {"300 K": [-584, -387, -201, -64], "600 K": [-684, -486, -291, -116], "900 K": [-727, -529, -332, -140]}, "seebeck_coefficient_by_axis_microvolt_per_K": {"best conducting": {"300 K": [-651, -453, -259, -92], "600 K": [-727, -529, -331, -139], "900 K": [-760, -562, -363, -165]}, "second": {"300 K": [-628, -430, -235, -52], "600 K": [-688, -490, -292, -96], "900 K": [-726, -528, -330, -137]}, "third": {"300 K": [-574, -376, -180, -25], "600 K": [-651, -453, -257, -89], "900 K": [-728, -530, -335, -177]}}, "conductivity_over_relaxation_time_1e18_per_ohm_m_s": {"300 K": [0.018, 0.18, 1.8, 15], "600 K": [0.015, 0.15, 1.5, 13], "900 K": [0.013, 0.13, 1.3, 12]}, "conductivity_over_relaxation_time_by_axis_1e18_per_ohm_m_s": {"best conducting": {"300 K": [0.033, 0.33, 3.3, 32], "600 K": [0.031, 0.31, 3.1, 30], "900 K": [0.028, 0.28, 2.8, 27]}, "second": {"300 K": [0.019, 0.19, 1.8, 13], "600 K": [0.014, 0.14, 1.3, 10], "900 K": [0.011, 0.11, 1.0, 8.3]}, "third": {"300 K": [0.002, 0.019, 0.17, 0.59], "600 K": [0.00097, 0.0096, 0.09, 0.51], "900 K": [0.00067, 0.0067, 0.064, 0.49]}}, "fermi_level_above_the_conduction_band_bottom_eV": {"300 K": [-0.13, -0.07, 0.0, 0.1], "600 K": [-0.31, -0.19, -0.07, 0.08], "900 K": [-0.52, -0.34, -0.16, 0.05]}, "conductivity_mass_in_electron_masses": {"300 K": [1.6, 1.6, 1.6, 1.9], "600 K": [1.8, 1.8, 1.9, 2.1], "900 K": [2.1, 2.1, 2.2, 2.4]}, "seebeck_mass_in_electron_masses": {"300 K": [3.1, 3.1, 3.1, 2.8], "600 K": [2.8, 2.8, 2.7, 2.4], "900 K": [2.4, 2.4, 2.4, 2.2]}, "highest_power_factor_over_relaxation_time_1e10_W_per_m_K2_s": {"300 K": 13, "600 K": 24, "900 K": 30}, "doping_at_that_power_factor_per_cm3": {"300 K": 3e+20, "600 K": 5e+20, "900 K": 7e+20}, "seebeck_coefficient_at_that_power_factor_microvolt_per_K": {"300 K": -161, "600 K": -177, "900 K": -184}, "gap_of_these_bands_eV": 4.81}, "ground_state": {"method": "r²SCAN", "program": "dft", "energy_above_hull_meV_per_atom": 98, "magnetic_order": "none"}, "notes_on_the_results": {"notes": ["The bands have a gap of 4.81 eV, against a gap of 4.82 eV without spin–orbit coupling.", "Within 0.3 eV of their bottom, the conduction bands have minima at the zone-boundary point k = (0.5, 0.5, 0) (2 valleys). Here k is in the reciprocal axes of the conventional cell. Valleys with a barrier of under 15 meV between them count as one.", "The values without an axis are for grains of all orientations side by side. In so low a symmetry the axes are the conductivity's principal ones, which are found anew at each doping and temperature. It can conduct under 5% as well along the third as it does at best, so the coefficient there is of little use."]}, "run_times": {"this_property": ["r²SCAN+SOC single point with band energies, 2 runs (24 atoms, 3×3×3 k-mesh): 21 s (bands at 35 k-points) and 74 s (bands at 200 k-points) on 16 vCPUs (AMD EPYC).", "BoltzTraP2, band interpolation and Boltzmann transport (24 atoms, 25 bands, 195 irreducible k-points): 5 s on 4 vCPUs (AMD EPYC).", "BoltzTraP2, band interpolation and search for valleys (24 atoms, 25 bands, 195 irreducible k-points): 2 s on 4 vCPUs (AMD EPYC).", "Together these used 26 vCPU-minutes."]}}